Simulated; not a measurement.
{"formula": "As2Te3O11", "space_group": "P-1", "property": "orbital make-up of the electronic states", "method": {"name": "r²SCAN+rVV10, with Löwdin's projections of the states", "program": "our DFT code", "known_error": "In our tests on 61 crystals, our DFT code and VASP agreed within 0.05 eV on a centre and 1 point on a share nine times in ten, but another choice of orbitals often changes a share by 10 to 60% of itself, and typically moves a centre by 0.1 eV, or by 0.3 for an early metal's d and 0.7 for a metal's p."}, "notes": ["Our DFT code projects the states on free atoms' orbitals, made orthogonal by Löwdin's method, and our own script averages over energy, so counts and shares are approximate.", "A shell's centre is the mean energy of the middle 80% of its filled states, over all its element's atoms, and its marks are the means around their 10% and 90% points. Its count includes its share of the bonds, so a formally empty shell has one too.", "What a shell has below the lowest energy that is counted, as in the 2s bands of N, O and F, is left out, so its count can be short.", "Energies are from the valence-band top, and states are counted down to −12 eV, or −17 for As 4s and Te 5s. A shell may have gaps between its marks, so its centre is a mean and needn't be a level. Weight in a distant band can pull a mark far out, and the centre too.", "The shares of the highest filled and the lowest empty state are means over any states that are degenerate with them. Those within 0.3 eV can differ, since a flatter band nearby can outweigh that state.", "The rest of the states lies in shells that aren't named, such as most elements' outer s, or in no orbital, as between the atoms.", "These states are calculated without spin–orbit coupling, which would split Te 5p.", "The remaining notes are on the crystal's structure and ground state.", "The gap in r²SCAN+rVV10 is typically 20 to 30% too narrow, by our tests."], "values": {"filled_shells": {"As 4s": {"electrons_per_atom": 0.5, "centre_eV": -9.13, "lower_mark_eV": -11.4, "upper_mark_eV": -4.8}, "As 4p": {"electrons_per_atom": 1.2, "centre_eV": -5.17, "lower_mark_eV": -7.7, "upper_mark_eV": -2.5}, "Te 5s": {"electrons_per_atom": 1.5, "centre_eV": -8.13, "lower_mark_eV": -11.6, "upper_mark_eV": -0.5}, "Te 5p": {"electrons_per_atom": 1.8, "centre_eV": -4.48, "lower_mark_eV": -7.6, "upper_mark_eV": -0.8}, "O 2p": {"electrons_per_atom": 5.0, "centre_eV": -2.87, "lower_mark_eV": -7.1, "upper_mark_eV": -0.8}}, "shares_within_0.3_eV_of_the_valence_band_top_percent": {"O 2p": 71, "Te 5s": 15, "Te 5p": 11, "As 4p": 1, "the rest": 3}, "shares_within_0.3_eV_of_the_conduction_band_bottom_percent": {"Te 5p": 41, "O 2p": 22, "As 4s": 16, "As 4p": 2, "Te 5s": 1, "the rest": 17}, "shares_of_the_highest_filled_state_percent": {"O 2p": 70, "Te 5s": 16, "Te 5p": 11, "As 4p": 1, "the rest": 2}, "shares_of_the_lowest_empty_state_percent": {"Te 5p": 44, "O 2p": 20, "As 4s": 16, "As 4p": 2, "the rest": 18}}, "structure": {"cell": {"a": 6.539, "b": 7.63, "c": 10.301, "alpha": 68.09, "beta": 82.15, "gamma": 77}, "sites": [["As", "2i", 0.1869, 0.096, 0.1122], ["As", "2i", 0.3082, 0.3871, 0.3912], ["Te", "2i", 0.1843, 0.7559, 0.5182], ["Te", "2i", 0.2721, 0.6022, 0.8474], ["Te", "2i", 0.2888, 0.0445, 0.7941], ["O", "2i", 0.0308, 0.9323, 0.1516], ["O", "2i", 0.0543, 0.3113, 0.1167], ["O", "2i", 0.153, 0.2222, 0.4419], ["O", "2i", 0.1684, 0.5978, 0.4031], ["O", "2i", 0.2059, 0.5322, 0.6834], ["O", "2i", 0.2416, 0.8473, 0.6893], ["O", "2i", 0.2996, 0.1491, 0.9454], ["O", "2i", 0.3298, 0.7923, 0.9303], ["O", "2i", 0.3756, 0.9963, 0.2284], ["O", "2i", 0.4086, 0.4332, 0.2249], ["O", "2i", 0.4952, 0.2972, 0.5115]], "relaxed_in": "r²SCAN+rVV10", "starting_structure": "a calculated one from the Materials Project"}, "ground_state": {"method": "r²SCAN+rVV10", "program": "our DFT code", "energy_above_hull_meV_per_atom": 0, "magnetic_order": "none"}, "run_times": {"this_property": ["Our DFT code, r²SCAN+rVV10 single point with density of states (32 atoms, 48 k-points, 432-point k-mesh for the density of states): 1.9 min on 16 vCPUs (AMD EPYC)."]}}